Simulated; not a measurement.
{"formula": "Ba4Te2SeS", "space_group": "P2/m", "property": "Seebeck coefficient against doping and temperature", "of": {"carriers": "electrons"}, "method": {"name": "Boltzmann equation at a constant relaxation time, on r²SCAN's bands with spin–orbit coupling and without rVV10", "program": "The DFT code and BoltzTraP2 26.3.1", "known_error": "In our only tests with gaps over 1 eV in r²SCAN, on three oxides and TiCoSb, whose gaps reach 2.2 eV, it fell short of all 14 measured coefficients, typically by a third."}, "notes": ["BoltzTraP2 interpolated the bands from 356 k-points that symmetry leaves distinct, and misses further points near the edges by about 2 meV.", "Each mass is that of one parabolic band with as many electrons and the same conductivity or Seebeck coefficient.", "The values without an axis are for grains of all orientations side by side. In so low a symmetry the axes are the conductivity's principal ones, which are found anew at each doping and temperature.", "While one sign of carrier conducts, the coefficient depends on how the relaxation time changes with energy, and not on its length. The second set of values has scattering in proportion to the density of states, which in doped crystals missed measurements by more, nearly always falling short, and sometimes had the wrong sign.", "The highest power factor is sought among the dopings of 10¹⁷ to 10²¹ per cm³ that give the coefficient the carriers' own sign, and leave the Fermi level within 0.5 eV of the gap.", "Doping only moves the Fermi level in the static crystal's bands, which is crude at 10²¹ per cm³. Phonon drag and polarons are left out, and whether the crystal can be so doped or so heated isn't calculated.", "The remaining notes are on the crystal's structure and ground state.", "The gap in r²SCAN+rVV10 is typically 20 to 30% too narrow, by our tests.", "With spin–orbit coupling a gap in r²SCAN+rVV10 is usually too narrow, so it needn't be nearer the real one than the gap without."], "caution": "Some of these results are doubtful; see the notes after them.", "structure": {"cell": {"a": 8.259, "b": 4.767, "c": 8.297, "beta": 109.37}, "sites": [["Ba", "2m", 0.2479, 0, 0.7322], ["Ba", "2n", 0.2603, 0.5, 0.27], ["Te", "1a", 0, 0, 0], ["Te", "1e", 0.5, 0.5, 0], ["Se", "1f", 0, 0.5, 0.5], ["S", "1g", 0.5, 0, 0.5]], "relaxed_in": "r²SCAN+rVV10", "starting_structure": "a calculated one from the Alexandria database"}, "values": {"net_doping_per_cm3": [1e+18, 1e+19, 1e+20, 1e+21], "seebeck_coefficient_microvolt_per_K": {"300 K": [-497, -301, -126, -33], "600 K": [-587, -390, -200, -64], "900 K": [-641, -443, -250, -91]}, "seebeck_coefficient_with_scattering_by_density_of_states_microvolt_per_K": {"300 K": [-443, -251, -91, -18], "600 K": [-537, -341, -157, -39], "900 K": [-591, -393, -203, -59]}, "seebeck_coefficient_by_axis_microvolt_per_K": {"best conducting": {"300 K": [-497, -301, -126, -34], "600 K": [-587, -390, -200, -65], "900 K": [-640, -443, -249, -91]}, "second": {"300 K": [-497, -301, -125, -31], "600 K": [-587, -390, -200, -63], "900 K": [-641, -443, -250, -91]}, "third": {"300 K": [-497, -301, -126, -33], "600 K": [-588, -390, -201, -64], "900 K": [-641, -443, -250, -91]}}, "conductivity_over_relaxation_time_1e18_per_ohm_m_s": {"300 K": [0.066, 0.66, 6.6, 60], "600 K": [0.065, 0.65, 6.5, 60], "900 K": [0.064, 0.64, 6.3, 60]}, "conductivity_over_relaxation_time_by_axis_1e18_per_ohm_m_s": {"best conducting": {"300 K": [0.067, 0.67, 6.7, 61], "600 K": [0.066, 0.66, 6.6, 61], "900 K": [0.065, 0.65, 6.4, 60]}, "second": {"300 K": [0.067, 0.67, 6.7, 61], "600 K": [0.066, 0.66, 6.5, 61], "900 K": [0.064, 0.64, 6.4, 60]}, "third": {"300 K": [0.064, 0.64, 6.4, 59], "600 K": [0.063, 0.63, 6.3, 59], "900 K": [0.062, 0.62, 6.2, 58]}}, "undoped_seebeck_coefficient_microvolt_per_K": {"900 K": -525}, "undoped_seebeck_coefficient_with_scattering_by_density_of_states_microvolt_per_K": {"900 K": -458}, "undoped_seebeck_coefficient_by_axis_microvolt_per_K": {"best conducting": {"900 K": -436}, "second": {"900 K": -478}, "third": {"900 K": -687}}, "undoped_conductivity_over_relaxation_time_1e18_per_ohm_m_s": {"900 K": 0.00015}, "undoped_conductivity_over_relaxation_time_by_axis_1e18_per_ohm_m_s": {"best conducting": {"900 K": 0.00016}, "second": {"900 K": 0.00016}, "third": {"900 K": 0.00013}}, "undoped_carriers_of_each_sign_per_cm3": {"900 K": 1700000000000000.0}, "fermi_level_above_the_conduction_band_bottom_eV": {"300 K": [-0.08, -0.02, 0.07, 0.34], "600 K": [-0.22, -0.1, 0.04, 0.33], "900 K": [-0.38, -0.2, 0.0, 0.32]}, "conductivity_mass_in_electron_masses": {"300 K": [0.42, 0.42, 0.43, 0.47], "600 K": [0.43, 0.43, 0.44, 0.47], "900 K": [0.44, 0.44, 0.45, 0.47]}, "seebeck_mass_in_electron_masses": {"300 K": [1.0, 1.0, 1.0, 1.1], "600 K": [1.0, 1.0, 1.0, 1.1], "900 K": [1.0, 1.0, 1.0, 1.1]}, "highest_power_factor_over_relaxation_time_1e10_W_per_m_K2_s": {"300 K": 10, "600 K": 29, "900 K": 53}, "doping_at_that_power_factor_per_cm3": {"300 K": 9e+19, "600 K": 3e+20, "900 K": 5e+20}, "seebeck_coefficient_at_that_power_factor_microvolt_per_K": {"300 K": -133, "600 K": -132, "900 K": -134}, "gap_of_these_bands_eV": 1.74}, "ground_state": {"method": "r²SCAN+rVV10", "program": "dft", "energy_above_hull_meV_per_atom": 24, "magnetic_order": "none"}, "notes_on_the_results": {"notes": ["The bands have a gap of 1.74 eV, against a gap of 1.96 eV without spin–orbit coupling.", "Within 0.3 eV of their bottom, the conduction bands have minima at the zone-boundary point k = (0.5, 0.5, −0.5) (one valley, shared by 2 bands) and at Γ (one valley). Here k is in the reciprocal axes of the conventional cell. Valleys with a barrier of under 15 meV between them count as one.", "The undoped values hang on the gap, and the coefficient above all on the assumption that electrons and holes have the same relaxation time. At 900 K they hold only for a perfect crystal, since a real one's defects can outnumber so few carriers. At 900 K the coefficient can be tens of μV/K off, since the sums count no state over 18 kT from the Fermi level. At 300 and 600 K the gap is too wide for the sums to give them."]}, "run_times": {"this_property": ["r²SCAN single point, 2 runs (8 atoms): 9 s (32 k-points) and 15 s (120 k-points) on 4 vCPUs (AMD EPYC).", "r²SCAN single point with band energies (8 atoms, 32 k-points, bands at 94 k-points): 10 s on 16 vCPUs (AMD EPYC).", "r²SCAN single point with band energies (8 atoms, 32 k-points, bands at 23 k-points): 15 s on 4 vCPUs (AMD EPYC).", "r²SCAN+SOC single point with band energies, 3 runs (8 atoms, 32 k-points): from 27 s (bands at 39 k-points) to 78 s (bands at 141 k-points) on 16 vCPUs (Intel Xeon), summing to 2.7 min.", "BoltzTraP2, band interpolation and Boltzmann transport (8 atoms, 8 bands, 356 irreducible k-points): 4 s on 4 vCPUs (Intel Xeon).", "BoltzTraP2, band interpolation and search for valleys (8 atoms, 8 bands, 356 irreducible k-points): 3 s on 4 vCPUs (Intel Xeon).", "Together these used 48 vCPU-minutes."]}}